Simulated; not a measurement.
{"formula": "CaF2", "space_group": "Fm-3m", "property": "a dopant's or impurity's charge states, levels and formation energy", "of": {"defect": "interstitial Mo"}, "series": ["Guests between the atoms in CaF2 (Fm-3m)", "Mo between the atoms in different crystals"], "results": {"r²SCAN": {"method": {"name": "r²SCAN supercell at one k-point, searched from several starting structures in PBEsol, corrected for its size, and set against HSE06's band edges", "program": "VASP 6.6.1 for the supercells and the alignment of the band edges, and our DFT code for the host's permittivities, gap in HSE06 and competing phases, with our own scripts for the search, the relaxations and the size correction", "known_error": "As it's run here, against 10 measured levels of interstitials (all in Si or Ge), this method was 0.08 eV off on average, or 7% of the gap (18% at worst), where guessing mid-gap is 27% off. Any that it didn't find in the gap (2) count as at its edge. That passed our mark. As it's run here, against 33 measured levels of 4d and 5d metals on a site (21 in Si or Ge), this method was 0.18 eV off on average, or 14% of the gap (35% at worst), and mostly too high, where guessing mid-gap is 26% off. Any that it didn't find in the gap (5) count as at its edge. That passed our mark. The tests of the method as it's run here weren't blind: the calculation, and our rules for which values count, were refined after results on those cases had been seen, though nothing was fitted to them. Formation energies were checked only for 8 interstitial 3d metals in Si, and were 0.43 eV (16%) from measured ones on average, and mostly too low.", "formation_energies": "They are VASP's, and aren't shifted to our DFT code's, since no repeat in that code gave one. Only one of the host's elements is set by our DFT code's formation energy of the host. VASP's PAW files here are lighter, and on 247 binary compounds such files' formation energies differed from our DFT code's by 2% on average, but by up to 0.6 eV an ion in oxides."}, "values": {"stable_charges": null, "transition_levels": null, "formation_energy_with_fermi_level_at_valence_band_top_eV": null, "formation_energy_with_fermi_level_in_mid_gap_eV": null}}, "HSE06": {"method": {"name": "HSE06 supercell at one k-point, with the atoms relaxed from where r²SCAN left them after a search in PBEsol, and also from where the other hybrid did, and corrected for its size", "program": "Our DFT code, after the semilocal runs in VASP 6.6.1, with our own scripts for the search, the relaxations and the size correction", "known_error": "As it's run here, against 9 measured levels of interstitials (all in Si or Ge), this method was 0.13 eV off on average, or 12% of the gap (28% at worst), where guessing mid-gap is 26% off. Any that it didn't find in the gap (2) count as at its edge. That missed our pass mark, since it lacked over a fifth of the levels. It gave no value for 1 more. As it's run here, against 33 measured levels of 4d and 5d metals on a site (21 in Si or Ge), this method was 0.12 eV off on average, or 10% of the gap (32% at worst), and mostly too high, where guessing mid-gap is 26% off. Any that it didn't find in the gap (6) count as at its edge. That passed our mark. The tests of the method as it's run here weren't blind: the calculation, and our rules for which values count, were refined after results on those cases had been seen, though nothing was fitted to them."}, "values": {"stable_charges": null, "transition_levels": null}}, "DD-RSH-CAM": {"method": {"name": "DD-RSH-CAM supercell at one k-point, with the atoms relaxed from where r²SCAN left them after a search in PBEsol, and also from where the other hybrid did, and corrected for its size", "program": "Our DFT code, after the semilocal runs in VASP 6.6.1, with our own scripts for the search, the relaxations and the size correction", "known_error": "As it's run here, against 9 measured levels of interstitials (all in Si or Ge), this method was 0.23 eV off on average, or 20% of the gap (54% at worst), and mostly too high, where guessing mid-gap is 26% off. Any that it didn't find in the gap (2) count as at its edge. That missed our pass mark, since it lacked over a fifth of the levels. It gave no value for 1 more. As it's run here, against 31 measured levels of 4d and 5d metals on a site (21 in Si or Ge), this method was 0.17 eV off on average, or 13% of the gap (32% at worst), and mostly too high, where guessing mid-gap is 25% off. Any that it didn't find in the gap (6) count as at its edge. That passed our mark. It gave no value for 2 more. The tests of the method as it's run here weren't blind: the calculation, and our rules for which values count, were refined after results on those cases had been seen, though nothing was fitted to them."}, "values": {"stable_charges": null, "transition_levels": null}}}, "explaining_quantities": {"about": "These are for the first supercell, and the charges that came out stable, except those whose energy is only an estimate. Each functional relaxes from the last one's structure, and stops once it's predicted to gain under 8 meV more (16 in r²SCAN, after its first step), so distances may be a few hundredths of an Å off its own minimum, or still the last one's. One k-point can split bonds that should be equal, by as much as 6% for a soft centre in a narrow gap, and so a splitting of that size doesn't show a real distortion. A guest's move off its site may be false too. Orbitals are Kohn–Sham ones at the supercell's one k-point, which misses the band edges, and count from that functional's own valence-band top with no correction for the cell's charge, so they aren't transition levels. The nearest atoms needn't all be bonded.", "host_band_edges_on_r²SCAN's_structure_with_the_mean_potentials_aligned": {"r²SCAN": {"valence_band_top_eV": 0.0, "conduction_band_bottom_eV": 8.04}, "HSE06": {"valence_band_top_eV": -1.04, "conduction_band_bottom_eV": 8.41}}, "r²SCAN": {"moments_and_shares": "within VASP's atomic spheres", "by_charge": {"+5": {"is_settled": false, "nearest_atoms_Å": {"F": [1.97, 1.97, 1.98, 1.98, 2.0, 2.0, 2.0, 2.0]}, "largest_move_of_a_host_atom_Å": 0.64, "the_cell's_moment_μB": 1, "moment_on_the_guest_μB": 0.86, "highest_filled_orbital": {"eV": 0.46, "percent_on_the_guest": 74}, "lowest_empty_orbital": {"eV": 2.19, "percent_on_the_guest": 74}}, "+4": {"is_settled": false, "nearest_atoms_Å": {"F": [2.06, 2.06, 2.06, 2.06, 2.06, 2.06, 2.07, 2.07]}, "largest_move_of_a_host_atom_Å": 0.36, "the_cell's_moment_μB": 2, "moment_on_the_guest_μB": 1.72, "highest_filled_orbital": {"eV": 0.78, "percent_on_the_guest": 78}, "lowest_empty_orbital": {"eV": 3.4, "percent_on_the_guest": 86}}, "+3": {"is_settled": false, "nearest_atoms_Å": {"F": [2.14, 2.14, 2.14, 2.14, 2.14, 2.14, 2.14, 2.14]}, "largest_move_of_a_host_atom_Å": 0.32, "the_cell's_moment_μB": 1, "moment_on_the_guest_μB": 0.86, "highest_filled_orbital": {"eV": 3.4, "percent_on_the_guest": 86}, "lowest_empty_orbital": {"eV": 4.13, "percent_on_the_guest": 86}}, "+2": {"is_settled": false, "nearest_atoms_Å": {"F": [2.21, 2.21, 2.21, 2.21, 2.21, 2.21, 2.21, 2.21]}, "largest_move_of_a_host_atom_Å": 0.23, "the_cell's_moment_μB": 0, "highest_filled_orbital": {"eV": 4.07, "percent_on_the_guest": 87}, "lowest_empty_orbital": {"eV": 6.81, "percent_on_the_guest": 84}}, "+1": {"is_settled": false, "nearest_atoms_Å": {"F": [2.26, 2.26, 2.26, 2.26, 2.26, 2.26, 2.52, 2.52]}, "largest_move_of_a_host_atom_Å": 0.19, "the_cell's_moment_μB": 1, "moment_on_the_guest_μB": 0.89, "highest_filled_orbital": {"eV": 5.84, "percent_on_the_guest": 86}, "lowest_empty_orbital": {"eV": 7.69, "percent_on_the_guest": 84}}, "0": {"is_settled": false, "nearest_atoms_Å": {"F": [2.29, 2.29, 2.29, 2.29, 2.54, 2.54, 2.55], "Ca": [2.81, 2.83, 2.83, 2.84]}, "largest_move_of_a_host_atom_Å": 0.2, "the_cell's_moment_μB": 2, "moment_on_the_guest_μB": 1.68, "highest_filled_orbital": {"eV": 6.71, "percent_on_the_guest": 81}, "lowest_empty_orbital": {"eV": 8.28, "percent_on_the_guest": 83}}}}, "HSE06": {"moments_and_shares": "Hirshfeld's and Voronoi's, in our DFT code", "by_charge": {"+5": {"is_settled": false, "nearest_atoms_Å": {"F": [1.96, 1.96, 1.96, 1.96, 1.98, 1.98, 1.98, 1.98]}, "largest_move_of_a_host_atom_Å": 0.66, "the_cell's_moment_μB": 1, "moment_on_the_guest_μB": 0.8, "highest_filled_orbital": {"eV": 0.62, "percent_on_the_guest": 62}, "lowest_empty_orbital": {"eV": 4.17, "percent_on_the_guest": 63}}, "+4": {"is_settled": false, "nearest_atoms_Å": {"F": [2.04, 2.04, 2.05, 2.05, 2.05, 2.05, 2.05, 2.05]}, "largest_move_of_a_host_atom_Å": 0.37, "the_cell's_moment_μB": 2, "moment_on_the_guest_μB": 1.61, "highest_filled_orbital": {"eV": 1.06, "percent_on_the_guest": 66}, "lowest_empty_orbital": {"eV": 5.15, "percent_on_the_guest": 69}}, "+3": {"is_settled": false, "nearest_atoms_Å": {"F": [2.12, 2.12, 2.12, 2.12, 2.12, 2.12, 2.12, 2.12]}, "largest_move_of_a_host_atom_Å": 0.32, "the_cell's_moment_μB": 1, "moment_on_the_guest_μB": 0.81, "highest_filled_orbital": {"eV": 3.71, "percent_on_the_guest": 71}, "lowest_empty_orbital": {"eV": 6.03, "percent_on_the_guest": 69}}, "+2": {"is_settled": false, "nearest_atoms_Å": {"F": [2.2, 2.2, 2.2, 2.2, 2.2, 2.2, 2.2, 2.2]}, "largest_move_of_a_host_atom_Å": 0.22, "the_cell's_moment_μB": 0, "highest_filled_orbital": {"eV": 4.57, "percent_on_the_guest": 72}, "lowest_empty_orbital": {"eV": 8.92, "percent_on_the_guest": 70}}, "+1": {"is_settled": false, "nearest_atoms_Å": {"F": [2.23, 2.23, 2.23, 2.24, 2.24, 2.24, 2.55]}, "largest_move_of_a_host_atom_Å": 0.2, "the_cell's_moment_μB": 1, "moment_on_the_guest_μB": 0.81, "highest_filled_orbital": {"eV": 6.26, "percent_on_the_guest": 74}, "lowest_empty_orbital": {"eV": 9.78, "percent_on_the_guest": 38}}, "0": {"is_settled": false, "nearest_atoms_Å": {"F": [2.28, 2.28, 2.28, 2.28, 2.57, 2.58, 2.58, 2.58], "Ca": [2.82, 2.83, 2.83, 2.84]}, "largest_move_of_a_host_atom_Å": 0.23, "the_cell's_moment_μB": 2, "moment_on_the_guest_μB": 1.55, "highest_filled_orbital": {"eV": 7.28, "percent_on_the_guest": 67}, "lowest_empty_orbital": {"eV": 9.93, "percent_on_the_guest": 6}}, "-1": {"is_settled": false, "nearest_atoms_Å": {"F": [2.26, 2.27, 2.27, 2.3, 2.55, 2.57], "Ca": [2.82]}, "largest_move_of_a_host_atom_Å": 2.13, "the_cell's_moment_μB": 1, "moment_on_the_guest_μB": 0.91, "highest_filled_orbital": {"eV": 6.89, "percent_on_the_guest": 33}, "lowest_empty_orbital": {"eV": 9.47, "percent_on_the_guest": 39}}, "-2": {"is_settled": false, "nearest_atoms_Å": {"F": [2.29, 2.3, 2.31, 2.32, 2.55, 2.6], "Ca": [2.78, 2.79, 2.81, 2.84]}, "largest_move_of_a_host_atom_Å": 2.33, "the_cell's_moment_μB": 0, "highest_filled_orbital": {"eV": 7.22, "percent_on_the_guest": 51}, "lowest_empty_orbital": {"eV": 9.7, "percent_on_the_guest": 25}}}}, "DD-RSH-CAM": {"moments_and_shares": "Hirshfeld's and Voronoi's, in our DFT code", "by_charge": {"+6": {"is_settled": false, "nearest_atoms_Å": {"F": [1.88, 1.88, 1.88, 1.88, 1.89, 1.89, 1.89, 1.89]}, "largest_move_of_a_host_atom_Å": 0.78, "the_cell's_moment_μB": 0, "highest_filled_orbital": {"eV": -0.53, "percent_on_the_guest": 0}, "lowest_empty_orbital": {"eV": 5.57, "percent_on_the_guest": 66}}, "+5": {"is_settled": false, "nearest_atoms_Å": {"F": [1.93, 1.93, 1.93, 1.93, 1.95, 1.94, 1.95, 1.95]}, "largest_move_of_a_host_atom_Å": 0.72, "the_cell's_moment_μB": 1, "moment_on_the_guest_μB": 0.82, "highest_filled_orbital": {"eV": 0.75, "percent_on_the_guest": 63}, "lowest_empty_orbital": {"eV": 8.72, "percent_on_the_guest": 64}}, "+4": {"is_settled": false, "nearest_atoms_Å": {"F": [2.02, 2.02, 2.02, 2.02, 2.02, 2.02, 2.02, 2.02]}, "largest_move_of_a_host_atom_Å": 0.38, "the_cell's_moment_μB": 2, "moment_on_the_guest_μB": 1.65, "highest_filled_orbital": {"eV": 1.25, "percent_on_the_guest": 67}, "lowest_empty_orbital": {"eV": 9.73, "percent_on_the_guest": 68}}, "+3": {"is_settled": false, "nearest_atoms_Å": {"F": [2.09, 2.09, 2.09, 2.09, 2.1, 2.09, 2.09, 2.09]}, "largest_move_of_a_host_atom_Å": 0.32, "the_cell's_moment_μB": 1, "moment_on_the_guest_μB": 0.83, "highest_filled_orbital": {"eV": 4.67, "percent_on_the_guest": 73}, "lowest_empty_orbital": {"eV": 10.73, "percent_on_the_guest": 67}}, "+2": {"is_settled": false, "nearest_atoms_Å": {"F": [2.18, 2.18, 2.18, 2.18, 2.18, 2.18, 2.19, 2.19]}, "largest_move_of_a_host_atom_Å": 0.22, "the_cell's_moment_μB": 0, "highest_filled_orbital": {"eV": 5.69, "percent_on_the_guest": 74}, "lowest_empty_orbital": {"eV": 13.76, "percent_on_the_guest": 1}}, "+1": {"is_settled": false, "nearest_atoms_Å": {"F": [2.24, 2.25, 2.25, 2.25, 2.25, 2.25, 2.55, 2.55]}, "largest_move_of_a_host_atom_Å": 0.2, "the_cell's_moment_μB": 1, "moment_on_the_guest_μB": 0.83, "highest_filled_orbital": {"eV": 7.2, "percent_on_the_guest": 77}, "lowest_empty_orbital": {"eV": 13.8, "percent_on_the_guest": 2}}, "-1": {"is_settled": false, "nearest_atoms_Å": {"F": [2.25, 2.28, 2.29, 2.29, 2.5, 2.53]}, "largest_move_of_a_host_atom_Å": 2.16, "the_cell's_moment_μB": 1, "moment_on_the_guest_μB": 0.95, "highest_filled_orbital": {"eV": 8.82, "percent_on_the_guest": 26}, "lowest_empty_orbital": {"eV": 13.51, "percent_on_the_guest": 17}}, "-2": {"is_settled": false, "nearest_atoms_Å": {"F": [2.32, 2.32, 2.32, 2.36, 2.53], "Ca": [2.82]}, "largest_move_of_a_host_atom_Å": 2.36, "the_cell's_moment_μB": 0, "moment_on_the_guest_μB": 0.65, "highest_filled_orbital": {"eV": 9.43, "percent_on_the_guest": 24}, "lowest_empty_orbital": {"eV": 13.61, "percent_on_the_guest": 10}}}}}, "structure": {"host": {"relaxed_in": "r²SCAN", "relaxed_by": "our DFT code", "cell": {"a": 5.438}, "sites": [["Ca", "4a", 0, 0, 0], ["F", "8c", 0.25, 0.25, 0.25]], "starting_structure": "a measured one from the Crystallography Open Database"}, "defect_in_r²SCAN": {"supercell_vectors_Å": [[-2.719, 5.438, 8.157], [8.157, 5.438, 2.719], [-8.157, 5.438, -2.719]], "the_16_nearest_atoms_from_the_guest_by_charge_Å": {"+5, not settled": [["F", 0.85, -1.48, -0.99], ["F", -0.84, 1.48, -1.0], ["F", -0.87, -1.47, 0.99], ["F", 0.86, 1.47, 1.0], ["F", 1.39, 0.76, -1.22], ["F", -1.38, 0.77, 1.23], ["F", -1.38, -0.76, -1.24], ["F", 1.37, -0.78, 1.24], ["Ca", 0.03, 0.0, -3.06], ["Ca", -0.02, 0.0, 3.07], ["Ca", -3.18, 0.01, -0.01], ["Ca", 3.18, 0.01, 0.04], ["Ca", 0.0, 3.34, 0.01], ["Ca", 0.01, -3.34, 0.01], ["F", -1.39, 1.37, -3.97], ["F", 1.39, 1.37, 3.98]], "+4, not settled": [["F", 1.19, -1.19, 1.19], ["F", 1.19, -1.2, -1.19], ["F", -1.19, 1.19, -1.19], ["F", 1.19, 1.2, 1.19], ["F", 1.19, 1.2, -1.19], ["F", -1.19, -1.2, -1.19], ["F", -1.19, 1.19, 1.19], ["F", -1.19, -1.19, 1.19], ["Ca", 0.02, 0.0, -3.04], ["Ca", 3.04, 0.0, 0.02], ["Ca", -3.04, 0.0, -0.02], ["Ca", -0.02, 0.0, 3.05], ["Ca", 0.0, 3.08, 0.0], ["Ca", 0.0, -3.08, 0.0], ["F", -1.39, 1.38, -4.03], ["F", 4.03, -1.37, -1.39]], "+3, not settled": [["F", -1.22, -1.25, -1.23], ["F", -1.22, 1.25, -1.23], ["F", 1.23, 1.25, -1.22], ["F", 1.22, -1.25, 1.23], ["F", -1.23, 1.25, 1.22], ["F", 1.23, -1.25, -1.22], ["F", -1.23, -1.25, 1.22], ["F", 1.22, 1.25, 1.23], ["Ca", 0.01, 0.0, -2.97], ["Ca", 2.97, 0.0, 0.01], ["Ca", -2.97, 0.0, -0.01], ["Ca", -0.01, 0.0, 2.97], ["Ca", 0.0, 3.04, 0.0], ["Ca", 0.0, -3.04, 0.0], ["F", -1.38, 1.37, -4.05], ["F", 4.05, -1.37, -1.38]], "+2, not settled": [["F", 1.28, 1.28, -1.27], ["F", 1.28, -1.28, -1.27], ["F", -1.27, 1.28, -1.28], ["F", 1.27, 1.28, 1.28], ["F", -1.27, -1.28, -1.28], ["F", 1.27, -1.28, 1.28], ["F", -1.28, 1.28, 1.28], ["F", -1.28, -1.28, 1.27], ["Ca", 0.01, 0.0, -2.93], ["Ca", -2.93, 0.0, -0.01], ["Ca", 2.93, 0.0, 0.01], ["Ca", -0.01, 0.0, 2.93], ["Ca", 0.0, 2.94, 0.0], ["Ca", 0.0, -2.95, 0.0], ["F", -1.37, 1.37, -4.07], ["F", -1.37, -1.37, -4.07]], "+1, not settled": [["F", 1.31, -1.32, 1.27], ["F", -1.31, 1.32, -1.27], ["F", -1.33, -1.25, 1.32], ["F", 1.26, 1.33, 1.32], ["F", 1.33, 1.25, -1.33], ["F", -1.26, -1.33, -1.32], ["F", -1.46, 1.47, 1.44], ["F", 1.46, -1.47, -1.44], ["Ca", -0.05, 0.04, 2.88], ["Ca", -2.89, 0.04, 0.03], ["Ca", 0.05, -0.04, -2.89], ["Ca", 2.89, -0.05, -0.03], ["Ca", -0.04, 2.9, 0.05], ["Ca", 0.05, -2.9, -0.05], ["F", -1.36, -4.03, 1.36], ["F", 1.36, 4.03, -1.36]], "0, not settled": [["F", 1.31, 1.31, -1.35], ["F", -1.32, -1.3, -1.34], ["F", -1.33, -1.29, 1.35], ["F", 1.31, 1.31, 1.35], ["F", 1.45, -1.46, 1.5], ["F", 1.46, -1.48, -1.47], ["F", -1.46, 1.48, -1.49], ["F", -1.47, 1.49, 1.47], ["Ca", 2.81, -0.07, 0.01], ["Ca", 0.08, -2.82, 0.0], ["Ca", -2.83, 0.08, -0.01], ["Ca", -0.09, 2.84, 0.0], ["Ca", -0.01, 0.02, -2.85], ["Ca", -0.01, -0.01, 2.86], ["F", -1.36, -4.04, 1.37], ["F", -1.37, -4.04, -1.36]]}}}, "notes": {"on all the methods": ["Charges from +6 to −2 were calculated, in a supercell of 60 atoms whose images lie 10.2 Å apart. There, at one mean-value k-point, away from Γ, VASP relaxed 18 defect structures with PBEsol, and then, with r²SCAN, the best at each charge that the defect held. A relaxation stops, often at its first step in the second functional, once it is predicted to gain under 4 meV more in the first or 8 meV in the second (16 after its first step), and that gain is counted. One that runs out of steps may have up to 50 meV left. The size correction (after Kumagai and Oba) uses a static permittivity of 7.2.", "Only its likeliest places were calculated, so a lower one may have been missed.", "A guest that takes a host atom's site, and leaves that atom between the others, can count as this defect too, but the search often misses such forms. The values aren't compared with those of the two as separate defects, which may cost less.", "Only the nearest neighbours are listed, so longer bonds may be left out.", "Every value leaves out spin–orbit coupling, which in r²SCAN hardly changes the host's gap.", "The host was relaxed with its symmetry kept. On a coarser k-mesh that both codes took, VASP's gap with the supercell's PAW files differs from our DFT code's in HSE06 by −0.006 eV (−0.1%), and in DD-RSH-CAM by −0.030 eV (−0.2%).", "DD-RSH-CAM's share of exact exchange comes from the electronic permittivity in r²SCAN, and wasn't made self-consistent. Fitted to the screening in the random-phase approximation on r²SCAN's bands, its inverse range is 1.51 Å⁻¹.", "The search can miss a lower structure. In the quickest 59 settled defects of a random sample, twelve further random starting structures at each charge that they held lowered the least energy at some Fermi level by over 0.1 eV in 8, in r²SCAN's first supercell, and by up to 1.3 eV (26% of that gap). This record's search had no such random structures.", "To scale any error here, 0.1 eV is 1.1% of this crystal's gap in HSE06. The tests and other runs of ours that the methods' notes cite mostly used earlier builds of the programs."], "on r²SCAN": ["The band edges are HSE06's, by our DFT code, 9.4 eV apart, with the top placed by VASP. Aligned by the mean electrostatic potential, HSE06's valence-band top lies 1.04 eV below r²SCAN's, and its conduction-band bottom 0.37 eV above r²SCAN's, whose gap is 8.04 eV with the supercell's settings. Unless it is said below, a deep level stays put while those edges move, so its depth changes by that edge's shift.", "The defect's levels aren't settled, since at a charge of +1 a run didn't finish or didn't settle.", "The study goes on without counting those runs of the defect, so none of the numbers below is settled.", "At a charge of +4, with two unpaired electrons and 92% of the atoms' spin on one Mo, it has 8 F at 2.06 Å. At a charge of +3, with one unpaired electron and 93% of the atoms' spin on one Mo, it has 8 F at 2.14 Å. At a charge of +5, with one unpaired electron and 91% of the atoms' spin on one Mo, it has 8 F at 1.97 to 2.00 Å. At a charge of +2, it has 8 F at 2.21 Å. At a charge of +1, with one unpaired electron and 90% of the atoms' spin on one Mo, it has 8 F at 2.26 to 2.52 Å.", "Where the energy is below zero, the defect would form until it had moved the Fermi level.", "At a charge of +3 the defect can capture an electron from the conduction-band bottom, which frees 5.60 eV. Its luminescence isn't settled, since its levels aren't, so these numbers are only for information. The atoms then move, by 1.6 amu^½ Å in mass-weighted distance, and give 1.40 eV to phonons, so the emission peaks at 4.20 eV. Of that relaxation, 0.68 eV is the correction for the cell's size, mostly for the ions' polarisation beyond it. The motion and its forces are only those within the cell. By the forces that set off that motion, the phonons' mean energy is 54 meV, and so the Huang–Rhys factor is 26. That makes the band 0.65 eV wide at half its height in the cold, and 0.73 eV at 300 K. The two states' parabolas cross 3.2 eV up, which is the classical barrier to capture without light. Any error in HSE06's gap passes into these energies.", "At a charge of +1 at least one starting structure didn't settle, or moved atoms too far out for this cell, and is left out. Where Mo has a partly filled d or f shell, its levels are less sure, since r²SCAN misplaces such a shell. That near the valence-band top, and at so high a charge, (+5/+4) may not lie in the gap at all, given the error of the correction for the cell's size. At a charge of +5 the correction for the cell's size is 8.8 eV. It takes the charge as a point, and hasn't been tested here at so high a charge, so what rests on that state is less sure than usual.", "The chemical potentials rest on energies at 0 K in r²SCAN, by our DFT code, of the elements, the host and any competing phases, each relaxed within its symmetry and searched for lower magnetic states in small cells. Those phases were picked from lists of known and predicted crystals by earlier calculations and learned potentials' estimates, so one may have been missed. Unmeasured cells that seem to be only the host with a little of the guest weren't counted."], "on HSE06": ["The defect's levels aren't settled, since at a charge of +1 a run didn't finish or didn't settle. The study goes on without counting those runs of the defect, so none of the numbers below is settled.", "Our DFT code then relaxed the perfect cell and eleven of the defect's structures in HSE06, on the same lattice. The perfect cell's atoms hardly moved. The valence-band top is the perfect cell's highest level, moved by HSE06's step from its k-point to the true top, and the gap of 9.4 eV is HSE06's by our DFT code.", "At each structure's end our DFT code searched for a lower electronic state, with the net spin free. The atoms were held in that search, so it can miss a state that is lower only once they have moved. For the states that count it found none more than 0.03 eV lower.", "At a charge of −2 the defect was also relaxed from the structure and spin that it has in DD-RSH-CAM, which gave the state that counts, whose gain on relaxing is from there. At a charge of −1 the defect was also relaxed from the structure and spin that it has in DD-RSH-CAM, which gave the state that counts, whose gain on relaxing is from there.", "At a charge of +4, with two unpaired electrons and 81% of the atoms' spin on one Mo, it has 8 F at 2.05 Å. At a charge of +5, with one unpaired electron and 81% of the atoms' spin on one Mo, it has 8 F at 1.96 to 1.98 Å. At a charge of +3, with one unpaired electron and 81% of the atoms' spin on one Mo, it has 8 F at 2.12 Å. At a charge of +2, it has 8 F at 2.20 Å.", "The defect's own relaxation in HSE06 gained 0.09 eV at +6, 0.04 eV at +5, 0.04 eV at +4, 0.03 eV at +3, 0.02 eV at +2, 0.02 eV at +1, 0.02 eV at 0, 0.05 eV at −1 and 0.18 eV at −2.", "At a charge of +3 the defect can capture an electron from the conduction-band bottom, which frees 5.39 eV. Its luminescence isn't settled, since its levels aren't, so these numbers are only for information. The atoms then move, by 1.7 amu^½ Å in mass-weighted distance, and give 1.43 eV to phonons, so the emission peaks at 3.96 eV. Of that relaxation, 0.68 eV is the correction for the cell's size, mostly for the ions' polarisation beyond it. The motion and its forces are only those within the cell. By the forces that set off that motion, the phonons' mean energy is 57 meV, and so the Huang–Rhys factor is 25. That makes the band 0.67 eV wide at half its height in the cold, and 0.75 eV at 300 K. The two states' parabolas cross 2.7 eV up, which is the classical barrier to capture without light. Any error in HSE06's gap passes into these energies.", "At a charge of +1 at least one starting structure didn't settle, or moved atoms too far out for this cell, and is left out. Where Mo has a partly filled d or f shell, its levels are less sure, since its starting structures and spins come from semilocal functionals, and a hybrid too can misplace such a shell. That near the valence-band top, and at so high a charge, (+5/+4) may not lie in the gap at all, given the error of the correction for the cell's size. At a charge of +5 the correction for the cell's size is 7.3 eV. It takes the charge as a point, and hasn't been tested here at so high a charge, so what rests on that state is less sure than usual."], "on DD-RSH-CAM": ["The defect's levels aren't settled, since at a charge of +1 a run didn't finish or didn't settle. The study goes on without counting those runs of the defect, so none of the numbers below is settled.", "Our DFT code then relaxed the perfect cell and ten of the defect's structures in DD-RSH-CAM, on the same lattice. The perfect cell's atoms hardly moved. The valence-band top is the perfect cell's highest level, moved by DD-RSH-CAM's step from its k-point to the true top, and the gap of 13.3 eV is DD-RSH-CAM's by our DFT code. DD-RSH-CAM's share of exact exchange falls from 100% at short range to 46% at long range, which is the inverse of the crystal's electronic permittivity, and is half way between at 0.3 Å.", "At each structure's end our DFT code searched for a lower electronic state, with the net spin free. The atoms were held in that search, so it can miss a state that is lower only once they have moved. At a charge of −2 the state that counts is that search's, with opposed moments and no net spin, and lies 0.12 eV below the state with no net spin from which the search began, which is part of its gain on relaxing.", "At a charge of −1 the defect was also relaxed from the structure and spin that it has in HSE06, which gave no clearly lower state that it holds tightly.", "It takes more than one electron at once, but there the charge 0 lies 0.03 eV higher, so near that a negative U isn't shown. (−1/−2) lies 12.04 eV above the valence-band top and 1.30 eV below the conduction-band bottom.", "That puts (+5/+4) 9.35 eV, (+4/+3) 6.88 eV, (+3/+2) 5.60 eV, (+2/+1) 2.99 eV and (+1/0) 1.54 eV below HSE06's conduction-band bottom.", "At a charge of +4, with two unpaired electrons and 83% of the atoms' spin on one Mo, it has 8 F at 2.02 Å. At a charge of +5, with one unpaired electron and 83% of the atoms' spin on one Mo, it has 8 F at 1.94 Å, and 8 F atoms have moved 0.7 Å off their sites. At a charge of +3, with one unpaired electron and 84% of the atoms' spin on one Mo, it has 8 F at 2.09 Å. At a charge of +6, it has 8 F at 1.88 Å, and 8 F atoms have moved 0.8 Å off their sites. At a charge of +2, it has 8 F at 2.18 Å.", "The defect's own relaxation in DD-RSH-CAM gained 0.52 eV at +6, 0.34 eV at +5, 0.22 eV at +4, 0.13 eV at +3, 0.05 eV at +2, 0.03 eV at +1, 0.04 eV at 0, 1.80 eV at −1 and 3.56 eV at −2.", "Its luminescence isn't settled, since its levels aren't, so these numbers are only for information. The atoms then move, by 1.7 amu^½ Å in mass-weighted distance, and give 1.60 eV to phonons, so the emission peaks at 5.31 eV. Of that relaxation, 0.71 eV is the correction for the cell's size, mostly for the ions' polarisation beyond it. The motion and its forces are only those within the cell. By the forces that set off that motion, the phonons' mean energy is 57 meV, and so the Huang–Rhys factor is 28. That makes the band 0.71 eV wide at half its height in the cold, and 0.79 eV at 300 K. The two states' parabolas cross 4.4 eV up, which is the classical barrier to capture without light. Any error in DD-RSH-CAM's gap passes into these energies.", "At a charge of +1 at least one starting structure didn't settle, or moved atoms too far out for this cell, and is left out. Where Mo has a partly filled d or f shell, its levels are less sure, since its starting structures and spins come from semilocal functionals, and a hybrid too can misplace such a shell. That near the valence-band top, and at so high a charge, (+6/+5) may not lie in the gap at all, given the error of the correction for the cell's size. At a charge of +6 the correction for the cell's size is 11.2 eV. It takes the charge as a point, and hasn't been tested here at so high a charge, so what rests on that state is less sure than usual."]}, "run_times": ["HSE06 single point, with a search for lower states, in our DFT code, 2 runs (60 to 61 atoms): 90 to 194 s each on 8 vCPUs (AMD EPYC).", "HSE06 relaxation, with a search for lower states, in our DFT code, 12 runs (60 to 61 atoms): 82 to 2,971 s each on 8 vCPUs (AMD EPYC, Intel Xeon).", "HSE06 band edges of the host in our DFT code (3 atoms): 7 s on 16 vCPUs (AMD EPYC).", "DD-RSH-CAM single point, with a search for lower states, in our DFT code, 2 runs (60 to 61 atoms): 270 to 1,400 s each on 8 vCPUs (AMD EPYC, Intel Xeon).", "DD-RSH-CAM relaxation, with a search for lower states, in our DFT code, 12 runs (60 to 61 atoms): 139 to 13,634 s each on 8 vCPUs (AMD EPYC, Intel Xeon).", "DD-RSH-CAM band edges of the host in our DFT code (3 atoms): 8 s on 16 vCPUs (AMD EPYC)."]}